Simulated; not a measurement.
{"subject": "Diffusion of one Ru adatom on Rh(111) with a quarter monolayer of C", "series": ["Adatoms on Rh(111) with a quarter monolayer of C, in which the adatom changes", "Ru adatoms on Rh(111), with a quarter monolayer of an adsorbate, in which the adsorbate changes"], "substrate": "The cell has Rh₆₄C₄ and one adatom, in 10.69 × 10.69 Å at 60°, and is 23.4 Å high. It was cut from the fcc crystal (a = 3.780 Å in PBEsol), with close-packed rows along x, and its lowest 32 atoms are held. The added element's arrangement is a chosen model, p(2×2) and begun in the fcc hollows, and wasn't compared with others, such as mixed, clustered or misfitted ones. The clean slab was relaxed in each semilocal method, also from one random shake, which found nothing lower by over 0.02 eV. The lowest site's slab was also relaxed without its adatom. It ended under that clean slab, by 1.17 eV in PBEsol (with atoms moved by up to 1.6 Å), 1.12 eV in r²SCAN+rVV10 (with atoms moved by up to 1.6 Å) and 1.06 eV in RPBE (with atoms moved by up to 1.6 Å). So there adsorption energies count from that reconstructed layer, which this cell's size may select, and whose arrangement the site may or may not share. The clean surface's other values, the changes from it and the names of places are of the first structure. No other reconstruction was tried, whatever the real face does.", "method": {"PBEsol": "Plane-wave PAW in the DFT code, with a cutoff of 420 eV (the middle of a smooth one), 3 × 3 k-points centred on Γ, Gaussian smearing of 0.15 eV extrapolated to zero, and a dipole correction. Sites and saddles were run without spin, unless a test of each found a lower magnetic state. Each site and saddle is converged to 0.03 eV/Å on DFT's own forces, and each saddle's DFT curvature along its path is negative or nearly zero, unless a doubt says otherwise. Forces had an SCF tolerance of 1e-6 eV an atom, which is looser than the default. Each energy had the default, and the program's search for lower electronic states. In a magnetic slab that search keeps the order of the slab's moments.", "r²SCAN+rVV10": "Converged in the same way at its own lattice constant (+0.2%), with a cutoff of 450 eV. Its points began at PBEsol's, and it had no search of its own for other sites or paths.", "RPBE": "Converged in the same way at its own lattice constant (+1.9%), with a cutoff of 420 eV. Its points began at PBEsol's, and it had no search of its own for other sites or paths.", "search": "The learned potential PET-MAD-S v1.6.0, corrected to this case's 26 PBEsol points, proposed the structures. From 9 unlike places it found 25 sites and traced 204 paths between sites. Exchange with the surface's atoms isn't covered. Every energy here is DFT's, but which sites a saddle joins, and the stability of each point in other directions, rest on that corrected potential.", "left_out": "The energies have no zero-point or thermal part, and no spin–orbit coupling. The cell is neutral, and the surface has no defects but those named."}, "known_errors": ["No measurement on a strained, capped, alloyed or partly covered metal was compared. Against 87 measured barriers on flat faces, mostly of metals, r²SCAN+rVV10's median error is 26% (0.08 eV), more often too high than too low, which misses our mark of 20%. Between cases that share an adatom or a substrate and differ by over 0.1 eV, it has the right order in 169 of 186 pairs, with a mean error of 47% of the mean difference. The measurements have errors too, and those of different laboratories sometimes differ severalfold. On the 67 that all three have, the median errors are 25% in r²SCAN+rVV10, 26% in PBEsol and 19% in RPBE.", "Against 26 measured adsorption energies of metal atoms, nearly all on metals, r²SCAN+rVV10's median error is 26% (0.53 eV; always guessing the measured median gives 15%), and it binds too strongly in 21. That misses our mark of 10%.", "A harder search from other starts, begun on another potential, was made for 24 random cases of this sort. It changed none of 31 barriers by over 0.03 eV, and 2 more had a value in only one of the searches. Rearranged structures are only met by chance, and it met one over 0.1 eV below the usual search's lowest in 1 of those cases. In one its lowest site was 1.6 eV (20%) higher.", "In 15 random cases on flat metals, two more layers with a finer k-mesh and more vacuum changed barriers by a mean of 0.01 eV (2% of their mean size) and at most 0.03 eV, and adsorption energies by a mean of 0.04 eV (1% or less of their mean size) and at most 0.14 eV. In 1 case the larger cell gave no barrier. In one more the two cells' lowest sites were unlike structures, 2.8 eV apart.", "In 11 random cases on flat metals, a wider cell changed barriers by a mean of 0.01 eV (3% of their mean size) and at most 0.07 eV, and adsorption energies by a mean of 0.04 eV (1% of their mean size) and at most 0.11 eV. In one more the two cells' lowest sites were unlike structures, 1.1 eV apart."], "meanings": "An adsorption energy is from the clean slab and the free atom, and is negative where the atom binds. A barrier for hopping is the highest saddle on the lowest route that was found from the adatom's lowest site to a copy of it, less that site's energy. A structure counts as rearranged, and not as a site, if an atom of the slab has left its place, or if the adatom lies over 2 Å below where it would touch the slab from above (by covalent radii). The capping C isn't counted in that height, so a site may lie between the caps or under them. At a site the C may have moved to the next hollow, but not off the slab.", "doubts": ["Some of these results are doubtful; see the notes after them."], "energies_eV": {"barrier for hopping, in the easiest direction": {"PBEsol": 1.915, "r²SCAN+rVV10": 1.688, "RPBE": 1.768}, "adsorption energy": {"PBEsol": -7.117, "r²SCAN+rVV10": -5.997, "RPBE": -5.497}, "adsorption energy in the rearranged structure": {"PBEsol": -7.356}}, "agreement_between_methods": ["The barrier for hopping spans 0.227 eV among these 3 methods, or 13% of their mean size.", "The adsorption energy spans 1.620 eV among these 3 methods, or 26% of their mean size.", "They agree on the sign of each energy that more than one of them gives."], "rates_per_second": {"about": "At 25, 100, 250 and 400 °C, for crossing one copy of that saddle from the site that its barrier counts from, by transition-state theory with no tunnelling or recrossing. The prefactors haven't been checked against measurements, and an error of 0.1 eV in a barrier changes a rate 49-fold at 25 °C and 5.6-fold at 400 °C.", "hopping, in the easiest direction": {"prefactor": "6.2e12, 7.8e12, 1.1e13, 1.4e13 (assumed to be kT/h, so these rates may be tenfold off or more)", "PBEsol": "2.6e-20, 1.1e-13, 3.9e-6, 6.5e-2", "r²SCAN+rVV10": "1.8e-16, 1.2e-10, 6.0e-4, 3.2e0", "RPBE": "8.1e-18, 1.0e-11, 1.0e-4, 8.1e-1", "fastest_over_slowest": "6.9e3, 1.2e3, 1.5e2, 50"}}, "routes_in_PBEsol": {"barrier for hopping, in the easiest direction": "Routes of this height span the whole plane. On the corrected potential one of them has 7 moves, of 0.0, 1.6, 0.0, 1.6, 0.0, 2.6 and 0.0 Å, and advances by (-2.7, -4.6) Å. A move of under 0.3 Å is the surface's own rearrangement, such as a dimer's flip. At its highest saddle it is mostly the surface's atoms that move."}, "sites_and_saddles_in_PBEsol": {"lowest site": {"nearest_neighbours_A": "2 C at 1.86, 1 Rh at 2.66, 2 Rh at 2.69", "height_over_the_clean_slab's_outermost_atom_A": 1.07, "most_displaced_atom_of_the_slab": "C, by 1.56 Å, with its neighbours 1 Rh at 1.87, 2 Rh at 1.88 Å", "adatom's_Bader_charge_e": 0.49, "adatom's_Hirshfeld_moment_muB": 0.0, "change_in_the_work_function_eV": -0.89, "atoms_around_the_adatom_A": "Ru 0.00 0.00 0.00; C 1.42 0.78 -0.91; C -1.42 0.76 -0.93; Rh 1.36 -0.77 -2.15; Rh -1.40 -0.79 -2.15; Rh -0.01 1.68 -2.10; Rh -0.03 -2.97 -2.15; Rh 2.67 1.62 -2.09; Rh -2.69 1.61 -2.08"}, "saddle of the hop": {"energy_over_the_lowest_site_eV": 1.915, "nearest_neighbours_A": "1 C at 1.88, 1 Rh at 2.45, 1 C at 2.45, 2 Rh at 2.64", "height_over_the_clean_slab's_outermost_atom_A": 0.91, "most_displaced_atom_of_the_slab": "C, by 1.66 Å, with its neighbours 1 Ru at 1.88, 1 Rh at 1.98, 1 Rh at 2.00, 1 Rh at 2.02 Å", "adatom's_Bader_charge_e": 0.45, "adatom's_Hirshfeld_moment_muB": 0.59, "cell's_moment_muB": 0.63, "adatom's_rough_share_of_the_motion_along_the_path": 0.02, "atoms_around_the_adatom_A": "Ru 0.00 0.00 0.00; C 1.50 0.88 -0.72; Rh -1.02 -0.64 -2.13; C -2.22 -0.77 -0.69; Rh 0.23 1.73 -1.99; Rh 1.61 -0.70 -1.97; Rh 0.29 -2.92 -1.87; Rh -2.39 1.70 -1.98; Rh 2.94 1.66 -1.86; Rh -3.71 -0.59 -1.84"}, "rearranged structure": {"energy_over_the_lowest_site_eV": -0.239, "nearest_neighbours_A": "3 C at 1.91, 1 Rh at 2.66, 2 Rh at 2.67", "height_over_the_clean_slab's_outermost_atom_A": 1.07, "most_displaced_atom_of_the_slab": "C, by 2.96 Å, with its neighbours 1 Rh at 1.89, 1 Ru at 1.91, 2 Rh at 2.05 Å", "adatom's_Bader_charge_e": 0.65, "adatom's_Hirshfeld_moment_muB": 0.0, "change_in_the_work_function_eV": -0.84, "atoms_around_the_adatom_A": "Ru 0.00 0.00 0.00; C -1.45 0.84 -0.91; C 0.00 -1.68 -0.91; C 1.46 0.84 -0.91; Rh 1.40 -0.81 -2.11; Rh 0.01 1.65 -2.09; Rh -1.42 -0.84 -2.09; Rh -2.73 1.58 -2.08; Rh 0.00 -3.17 -2.08; Rh 2.74 1.58 -2.08"}}, "clean_surface": {"work_function_eV": {"PBEsol": 5.7, "r²SCAN+rVV10": 5.7, "RPBE": 5.46}, "top_layer's_d_band_centre_from_the_Fermi_level_eV": {"PBEsol": {"Rh": -1.94}}, "largest_Hirshfeld_moment_of_an_atom_muB": {"PBEsol": 0.0, "r²SCAN+rVV10": 0.65, "RPBE": 0.0}}, "free_atom": {"moment_muB": {"PBEsol": 4.0, "r²SCAN+rVV10": 4.0, "RPBE": 4.0}}, "notes_on_the_results": {"doubts": ["The search in PBEsol stopped at its limit of paths or time, with rival routes untraced, so a barrier may be too high, and the direction that is called the easiest is only the easiest that was found.", "The search met a structure in which the atom has gone beneath the surface, or displaced or reacted with its atoms, and which is 0.24 eV lower in PBEsol. So any barriers are those of a metastable adatom, and the barrier to that structure, which wasn't calculated, may be lower.", "The clean slab is magnetic in r²SCAN+rVV10 (up to 0.65 μB on an atom), but not in PBEsol and RPBE. That magnetism may be an error of the functional, which its values then carry."]}, "run_times": ["r²SCAN+rVV10 relaxation of a bulk metal in the DFT code (1 atoms): 9 s on 8 vCPUs (AMD EPYC).", "r²SCAN+rVV10 relaxation of a clean slab (68 atoms): 1,146 s on 16 vCPUs (AMD EPYC).", "PBEsol relaxation of a bulk metal in the DFT code (1 atoms): 8 s on 8 vCPUs (AMD EPYC).", "PBEsol relaxation of a clean slab, 2 runs (68 atoms): 82 to 640 s each on 16 vCPUs (Intel Xeon).", "search for sites and paths on the learned potential PET-MAD-S v1.6.0 (69 atoms): 4,045 s on 8 vCPUs (Intel Xeon).", "PBEsol single points that steer the search in the DFT code, 6 runs (69 atoms): 41 to 373 s each on 16 vCPUs (AMD EPYC, Intel Xeon, Intel Xeon 6975P-C).", "search for sites and paths on the learned potential PET-MAD-S v1.6.0, corrected to the DFT points so far, 4 runs (69 atoms): 2,287 to 10,359 s each on 16 vCPUs (AMD EPYC, Intel Xeon).", "PBEsol points that settle a minimum, and its search for lower states, in the DFT code, 2 runs (69 atoms): 355 to 513 s each on 16 vCPUs (Intel Xeon).", "PBEsol points that settle a saddle, and its search for lower states, in the DFT code, 2 runs (69 atoms): 339 to 756 s each on 16 vCPUs (AMD EPYC, AMD EPYC 9R45).", "PBEsol single point of a clean slab, with the search for lower states, in the DFT code (68 atoms): 219 s on 16 vCPUs (AMD EPYC).", "PBEsol states of a free atom in the DFT code (1 atoms): 14 s on 8 vCPUs (AMD EPYC).", "r²SCAN+rVV10 single point of a clean slab, with the search for lower states, in the DFT code (68 atoms): 411 s on 16 vCPUs (AMD EPYC).", "r²SCAN+rVV10 states of a free atom in the DFT code (1 atoms): 40 s on 8 vCPUs (AMD EPYC).", "r²SCAN+rVV10 points that settle a minimum, and its search for lower states, in the DFT code (69 atoms): 1,023 s on 16 vCPUs (Intel Xeon).", "r²SCAN+rVV10 points that settle a saddle, and its search for lower states, in the DFT code, 2 runs (69 atoms): 913 to 1,019 s each on 16 vCPUs (AMD EPYC, Intel Xeon).", "RPBE relaxation of a bulk metal in the DFT code (1 atoms): 8 s on 8 vCPUs (AMD EPYC).", "RPBE relaxation of a clean slab, 2 runs (68 atoms): 82 to 278 s each on 16 vCPUs (AMD EPYC, Intel Xeon).", "RPBE single point of a clean slab, with the search for lower states, in the DFT code (68 atoms): 262 s on 16 vCPUs (AMD EPYC).", "RPBE states of a free atom in the DFT code (1 atoms): 16 s on 8 vCPUs (AMD EPYC).", "RPBE points that settle a minimum, and its search for lower states, in the DFT code (69 atoms): 804 s on 16 vCPUs (AMD EPYC 9755).", "RPBE points that settle a saddle, and its search for lower states, in the DFT code, 2 runs (69 atoms): 464 to 1,251 s each on 16 vCPUs (AMD EPYC).", "PBEsol relaxation of a clean slab (68 atoms): 11 s on one H100.", "PBEsol single point of a clean slab, with the search for lower states, in the DFT code (68 atoms): 20 s on one H100.", "r²SCAN+rVV10 relaxation of a clean slab (68 atoms): 17 s on one H100.", "r²SCAN+rVV10 single point of a clean slab, with the search for lower states, in the DFT code (68 atoms): 26 s on one H100.", "RPBE relaxation of a clean slab (68 atoms): 12 s on one H100.", "RPBE single point of a clean slab, with the search for lower states, in the DFT code (68 atoms): 30 s on one H100."]}